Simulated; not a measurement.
{"formula": "Mn3OF5", "space_group": "P1", "property": "band gap", "method": {"name": "HSE06, without phonons or spin–orbit coupling", "program": "dft", "known_error": "In our tests on 44 magnetic insulators of 3d metals, HSE06 missed the measured gap, mostly an edge of absorption, by 0.7 eV on average, and was usually too wide."}, "notes": ["Whether the gap is direct is judged in the zone of the magnetic cell, which is twice as large as the crystal's primitive cell and folds its bands.", "The remaining notes are on the crystal's structure and ground state.", "r²SCAN+U can choose the wrong magnetic order, or give one to a crystal that really has none."], "caution": "The crystal's structure or ground state is in some doubt; see the notes after the results.", "structure": {"cell": {"a": 5.748, "b": 5.791, "c": 7.436, "alpha": 73.98, "beta": 74.02, "gamma": 72.06}, "sites": [["Mn", "1a", 0, 0, 0], ["Mn", "1a", 0.0036, 0.9844, 0.4759], ["Mn", "1a", 0.2966, 0.3056, 0.1489], ["Mn", "1a", 0.3237, 0.311, 0.6683], ["Mn", "1a", 0.6621, 0.6473, 0.8211], ["Mn", "1a", 0.6811, 0.6012, 0.3115], ["O", "1a", 0.22, 0.2327, 0.953], ["O", "1a", 0.975, 0.2965, 0.3162], ["F", "1a", 0.0357, 0.6481, 0.6393], ["F", "1a", 0.0806, 0.0896, 0.6806], ["F", "1a", 0.3006, 0.6809, 0.9925], ["F", "1a", 0.3724, 0.9094, 0.3236], ["F", "1a", 0.4079, 0.3904, 0.3519], ["F", "1a", 0.5809, 0.5278, 0.6117], ["F", "1a", 0.6341, 0.008, 0.6438], ["F", "1a", 0.6572, 0.282, 0.0066], ["F", "1a", 0.7813, 0.7455, 0.021], ["F", "1a", 0.8992, 0.8517, 0.3]], "relaxed_in": "r²SCAN+U (U = 1.7 eV on Mn)", "starting_structure": "a calculated one from the Materials Project"}, "values": {"band_gap_eV": 1.71, "gap_type": "indirect", "least_direct_gap_eV": 1.77, "sizes_of_the_largest_moments_within_atomic_spheres_μB": {"Mn": 4.23}}, "ground_state": {"method": "r²SCAN+U", "program": "dft", "energy_above_hull_meV_per_atom": 36, "band_gap_eV": 0.65, "magnetic_order": "antiferromagnetic"}, "notes_on_the_results": {"notes": ["The remaining notes are on the crystal's structure and ground state.", "Another structure of this formula, one from the Materials Project in space group C2/m, lies 15 meV per atom below the crystal."]}, "run_times": {"this_property": ["HSE06 single point with band energies (36 atoms, 20 k-points, bands at 7 k-points, spin-polarised): 2.9 min on 32 vCPUs (Intel Xeon)."]}}